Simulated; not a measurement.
{"formula": "Ba3NbP3O", "space_group": "Pnma", "property": "surface energy and band edges", "of": {"face": "(0 1 1)", "termination": "BaP, with BaP at 0.47 Å and NbO at 1.51 Å beneath it as cut"}, "method": {"name": "r²SCAN+rVV10 on a slab, with HSE06 for the band edges that are marked so", "program": "dft", "known_error": "In our tests on ten faces, ionisation energies were on average 0.4 eV off in HSE06 and 0.8 in r²SCAN, and up to 1.1 and 1.7 too low (MgO), and seven faces' affinities 0.3 and 0.4 eV off on average, and up to 0.9 and 1.2; the surface energy is untested."}, "notes": ["The band edges are the crystal's own, and leave out the face's states in the gap.", "The cut breaks 14.0 Ba–P (3.18 to 3.48 Å) bonds per nm², for the two new faces together.", "The slab is bare and stoichiometric. A learned potential (PET-OMat) chose its cut and starting positions, from which r²SCAN+rVV10 relaxed it, with its middle held. A reconstruction may have been missed.", "The remaining notes are on the crystal's structure and ground state.", "The gap in r²SCAN+rVV10 is typically 20 to 30% too narrow, by our tests."], "structure": {"cell": {"a": 6.634, "b": 10.927, "c": 13.254}, "sites": [["Ba", "4c", 0.2242, 0.25, 0.1287], ["Ba", "8d", 0.2464, 0.5449, 0.3675], ["Nb", "4c", 0.1654, 0.25, 0.5458], ["P", "4c", 0.2262, 0.25, 0.3689], ["P", "8d", 0.2369, 0.5578, 0.1161], ["O", "4c", 0.3827, 0.25, 0.9465]], "relaxed_in": "r²SCAN+rVV10", "starting_structure": "a guess, made by putting other elements into another crystal's structure, and relaxing or resizing it with learned potentials", "slab": {"atoms": 96, "thickness_A": 25.3, "surface_cell": {"a": 6.63, "b": 17.18, "gamma": 90.0}}}, "values": {"surface_energy_J_per_m2": 0.79, "ionisation_energy_eV": 3.55, "electron_affinity_eV": 2.2, "ionisation_energy_hse06_eV": 3.71, "electron_affinity_hse06_eV": 1.99, "gap_at_face_eV": 0.93, "filled_surface_states_above_valence_top_eV": 0.42, "tensile_surface_stress_averaged_over_directions_N_per_m": 0.0, "outer_atoms_move_out_from_slab_middle_A": {"P": -0.03, "Ba": -0.03}}, "ground_state": {"method": "r²SCAN+rVV10", "program": "dft", "energy_above_hull_meV_per_atom": 0, "magnetic_order": "none"}, "run_times": {"this_property": ["The learned potential PET-OMat, first guess at the structure, which DFT may not use (32 atoms): 8 s on 4 vCPUs (Intel Xeon).", "The learned potential PET-OMat, screening and relaxations of candidate slabs, 3 runs (at most 128 atoms): from 45 s (1 face) to 8.9 min (13 faces) on 16 vCPUs (AMD EPYC), summing to 12 min.", "r²SCAN+rVV10 relaxation in a fixed cell, 6 runs (cell with vacuum): from 23 s (32 atoms, 6 k-points, 5 steps) to 2.6 min (96 atoms, 8 k-points, 8 steps) on 16 vCPUs (AMD EPYC), summing to 5.8 min.", "r²SCAN+rVV10 single point, 10 runs: from 15 s (32 atoms, 16 k-points) to 78 s (96 atoms, 10 k-points, cell with vacuum) on 16 vCPUs (AMD EPYC), summing to 5.0 min.", "r²SCAN+rVV10 single point, 2 runs (32 atoms, cell with vacuum): 24 s (4 k-points) and 27 s (2 k-points) on 4 vCPUs (AMD EPYC).", "r²SCAN+rVV10 single point with band energies, 4 runs: from 13 s (32 atoms, 16 k-points, bands at 1 k-point) to 2.8 min (96 atoms, 10 k-points, bands at 14 k-points, cell with vacuum) on 16 vCPUs, summing to 6.8 min.", "r²SCAN+rVV10 single point with band energies (32 atoms, 8 k-points, bands at 1 k-point): 24 s on 4 vCPUs (AMD EPYC).", "HSE06 single point with band energies (32 atoms, 8 k-points, bands at 2 k-points): 31 s on 32 vCPUs (AMD EPYC).", "HSE06 single point, 3 runs (cell with vacuum): from 29 s (32 atoms, 2 k-points) to 2.3 min (64 atoms, 3 k-points) on 16 vCPUs (AMD EPYC), summing to 3.6 min.", "Together these used 9.2 vCPU-hours.", "These runs were for 3 cuts of its faces together."]}}